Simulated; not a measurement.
{"formula": "NiPdAu2O4", "space_group": "C2/m", "property": "Bader charges", "method": {"name": "r²SCAN+U (U = 2.4 eV on Ni), with Bader's analysis of the density", "program": "our DFT code", "known_error": "In our tests on over 100 crystals, our DFT code's and VASP's mean charges of an element differed by 0.01 e in the median, and by about 0.3 e at most, in perchlorates, where our DFT code's match a calculation with all the electrons."}, "notes": ["Sites are numbered by element in the order of the structure's list, and are given only where an element's atoms differ by 0.05 e or more.", "A Bader charge is not an oxidation state: in a salt it's usually smaller, and in an alloy it also counts how the atoms share the space.", "Our own script averages the atoms' charges, and gives any maximum of the density on a bond between two like atoms of a non-metal or metalloid to those atoms.", "Electrons between the atoms, as in an electride, count as an atom's unless the density has a maximum there.", "The values leave out spin–orbit coupling.", "The remaining notes are on the crystal's structure and ground state.", "r²SCAN+U can choose the wrong magnetic order, or give one to a crystal that really has none."], "caution": "The crystal's structure or ground state is in some doubt; see the notes after the results.", "values": {"mean_charges_e": {"Ni": 1.35, "Pd": 1.42, "Au": 0.5, "O": -0.94}, "charges_of_unlike_sites_e": {"O1": -0.9, "O2": -0.99}, "mean_basin_volumes_Å3": {"Ni": 8.7, "Pd": 11.2, "Au": 19.4, "O": 10.3}}, "structure": {"cell": {"a": 12.306, "b": 3.073, "c": 5.329, "beta": 98.01}, "sites": [["Ni", "2a", 0, 0, 0], ["Pd", "2d", 0, 0.5, 0.5], ["Au", "4i", 0.252, 0, 0.7456], ["O", "4i", 0.0844, 0, 0.688], ["O", "4i", 0.4181, 0, 0.8035]], "relaxed_in": "r²SCAN+U (U = 2.4 eV on Ni)", "starting_structure": "a calculated one, made by putting other elements into a structure from the Materials Project or the Crystallography Open Database and relaxing it with the learned potential PET-OMat"}, "ground_state": {"method": "r²SCAN+U", "program": "our DFT code", "energy_above_hull_meV_per_atom": 0, "magnetic_order": "antiferromagnetic"}, "notes_on_the_results": {"notes": ["The remaining notes are on the crystal's structure and ground state.", "The crystal comes out as a metal with its U, which suits insulators: a U favours moments, and an order of charges or orbitals that would open a gap can be missed."]}, "run_times": {"this_property": ["Our DFT code, r²SCAN+U single point with Bader charges (16 atoms, 480 k-points, spin-polarised): 2.1 min on 16 vCPUs (AMD EPYC)."]}}